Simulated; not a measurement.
{"title": "First ligand exchange, on hydroxylated α-Al₂O₃(0001), with 15.3 bridging OH per nm²: Mg(EtCp)₂ binds at O–H and loses EtCp as EtCpH", "sort": "first ligand exchange", "process": "Steps of this sort occur in a precursor's half-cycle of atomic layer deposition. These molecules and this surface are one of many combinations that were calculated for comparison, and need not be a working process.", "equation": "O–H* + Mg(EtCp)₂ → O–Mg(EtCp)* + EtCpH", "notation": "A star marks what is bound to the surface. EtCp is ethylcyclopentadienyl.", "surface": "hydroxylated α-Al₂O₃(0001), with 15.3 bridging OH per nm²", "molecules": ["Mg(EtCp)₂, bis(ethylcyclopentadienyl)magnesium", "EtCpH, 1-ethylcyclopentadiene"], "series": [{"series": "on several surfaces: Mg(EtCp)₂ binds at X–H and loses EtCp as EtCpH", "what_changes": "the surface", "here": "hydroxylated α-Al₂O₃(0001), with 15.3 bridging OH per nm²"}, {"series": "on hydroxylated α-Al₂O₃(0001), with 15.3 bridging OH per nm²: M(EtCp)₂ binds at O–H and loses EtCp as EtCpH", "what_changes": "the central atom M", "here": "Mg"}, {"series": "on hydroxylated α-Al₂O₃(0001), with 15.3 bridging OH per nm²: MgL₂ binds at O–H and loses L as HL", "what_changes": "the ligand L", "here": "EtCp"}], "method": {"slab": "The slab was cut from the bulk crystal, with 4 Al–O₃–Al layers, of which the lowest is held. Each outer Al was replaced by three H. Its back is bare and relaxed. The cell has r²SCAN+rVV10's own lattice constants. For this record DFT relaxed all but the 35 held atoms of the slab's 154 (Al₄₉H₂₁O₈₄), in a periodic cell of 12.58 by 12.58 Å at 120° (1.37 nm²) that is 27.5 Å high. Any DFT that went into making the slab beforehand, as for its lattice constants, was done in our DFT code, another plane-wave PAW code.", "dft": "Plane-wave PAW DFT in VASP 6.6.1, with a cutoff of 500 eV, the Γ point alone, Gaussian smearing of 0.01 eV and a dipole correction. Each gas is one molecule in a box, at the same cutoff. The PAW datasets are VASP's Al, C_GW_new, H_GW, Mg and O_GW_new, whose projectors are applied in real space on slabs. Structures were converged on r²SCAN+rVV10's own forces, to 0.03 eV/Å unless a doubt says otherwise, by our optimiser, in which a learned potential only chooses the next point. Each energy is then a single point from a fresh start, with its total moment held at a whole number. Where a closed shell on a slab had orbitals that polarise easily, or a narrow gap, a start with opposed moments was tried too, and a triplet if that won, if the gap was narrow or, in r²SCAN+rVV10, if one atom had filled and empty levels close together. A molecule with a small gap was tried at other total moments. Other methods began from r²SCAN+rVV10's moments, and on a slab kept an open shell's total. The lowest state is given, and that search can miss a lower one. The values in HSE06-D3(BJ), rev-vdW-DF2 and RPBE are such single points on r²SCAN+rVV10's structures, and not those methods' own minima or saddles. RPBE has no dispersion term, so can put a state that dispersion binds, as it does a large adsorbed molecule, far too high. Short launches in RPBE start each run, seed its spins, and print the charges of r²SCAN+rVV10's orbitals, which they then hold still. Their energies and forces, of which VASP can warn, aren't used.", "search": "Paths were searched with the potential PET-MAD (PET-MAD-S 1.6, learned from r²SCAN without spin), with D3(BJ) added. From 28 choices of reacting atoms it relaxed 288 poses with the bonds half made, tried to climb from 33 of them to saddles, and drove the bonds from 20 other starts, and found 35 paths, repeats included. The choices were of these sorts: at an OH bonded to two Al, with that group's own hydrogen; at an OH bonded to two Al, with the proton of a neighbour, an OH bonded to two Al; at an OH bonded to two Al, with that group's own hydrogen, from a start that also touches an OH bonded to two Al. A second learned potential made 192 further searches for saddles and relaxed 200 poses of the adsorbed gas. 10 of the lowest paths were then tried in DFT. The record gives one that runs downhill from the gas if there is one, and otherwise the lowest, preferring those without side reactions. Each saddle has a negative curvature in DFT, and was followed down on both sides. A lower path, or another reaction altogether, may exist. Any barrier between the gas and the path's start wasn't searched for in DFT.", "zero_point_terms": "They are harmonic, from the vibrations of 21 atoms at and around the reacting bonds, with all the others held. Each is for r²SCAN+rVV10's own states, and needn't suit a method whose value is between others. None is given for a value whose free molecule isn't wholly among those atoms. DFT's are from central differences of 0.03 Å, which soften the turning of an X–H, so that a free H₂'s or HF's reads up to about 200i cm⁻¹. "}, "known_errors": ["This sort of step missed our check against measurements. Against 4 measured apparent activation energies, of silanes with silica's OH and of water with Al–CH₃, with zero-point terms added, r²SCAN+rVV10 was off by 0.27 eV on average (31% of their mean size), and too low in 2. On the same structures the error was 0.26 eV (30%) in HSE06-D3(BJ), 0.28 eV (33%) in rev-vdW-DF2, 0.48 eV (56%) in RPBE. Of 5 differences over 0.3 eV between those cases, r²SCAN+rVV10 had the right sign in 3, and was off by 0.45 eV (55%) on average. One reference was measured in supercritical CO₂, and one is our slope through two measured rates. No barrier of a metal precursor, or on a nitride, was checked. As a rough test of energies, one molecule's ligand exchanges in r²SCAN+rVV10 released this share of a whole cycle's measured heat, which includes the film's condensation: 72% for Al₂O₃. These checks, and any counts of repeated searches, are from calculations in our DFT code, another code. On our DFT code's structures for 81 cases, VASP's barriers and energies differed from that code's by a mean 0.016 eV in r²SCAN+rVV10 (1.4% of their mean size), by 0.009 eV or less in HSE06-D3(BJ) and RPBE (under 1%), and by 0.031 eV in rev-vdW-DF2 (3%). In the 38 quickest of 64 cases that were repeated whole, r²SCAN+rVV10's values differed by a median 0.013 eV (1%). But three of those searches ended with another path or site, and had values up to fourfold, or 1.5 eV, apart.", "In 97 random steps of this kind, searched with one potential, a second search with twice the tries found a path more than 0.1 eV lower, or one with no barrier, in 16, where barriers averaged 0.9 eV. Three slower ones hadn't ended, and neither search can find a mechanism that wasn't among its routes.", "In our DFT code, a finer k-mesh moved barriers and reaction energies by under 0.01 eV on average (under 1%), and by 0.17 eV at most.", "Energies are electronic ones, extrapolated to no smearing, with no zero-point, thermal or entropy terms and no spin–orbit coupling. They hold for this slab and coverage, and the slab's size wasn't varied for this case."], "reacting_bonds": {"site_and_mechanism": "at an OH bonded to two Al, with that group's own hydrogen, from a start that also touches an OH bonded to two Al", "bonds_to_form": ["H135–C156", "Mg155–O114"], "bonds_to_break": ["O114–H135"], "pairs_that_the_search_drew_together": ["Mg155–O128"], "bonds_free_to_break_or_stay": ["Mg155–C156", "Mg155–C157", "Mg155–C160", "Mg155–C161", "Mg155–C162"]}, "outcome": "Two saddles were found on the path.", "values": [{"quantity": "barrier", "definition": "The energy of saddle 2 less that of intermediate 2. It's the path's largest rise from a minimum to a later saddle. In RPBE, another of the path's saddles or minima gives a larger value, which is the one given.", "eV": {"r²SCAN+rVV10": 0.94, "HSE06-D3(BJ)": 0.98, "rev-vdW-DF2": 0.89, "RPBE": 1.17}, "agreement": "The slab's 3 methods with dispersion span 0.09 eV, or 10% of r²SCAN+rVV10's value.", "zero_point_term_to_add_eV": {"r²SCAN+rVV10": -0.14}}, {"quantity": "saddle's energy from the gas", "definition": "The energy of saddle 1 less that of the reactants apart. It's negative where the saddle lies below the gas's level. In RPBE, another of the path's saddles or minima gives a larger value, which is the one given.", "eV": {"r²SCAN+rVV10": -0.62, "HSE06-D3(BJ)": -0.77, "rev-vdW-DF2": -0.51, "RPBE": 1.56}, "agreement": "The slab's 3 methods with dispersion agree on the sign, and span 0.26 eV, or 42% of r²SCAN+rVV10's value. RPBE, without dispersion, has the opposite sign to r²SCAN+rVV10."}, {"quantity": "reverse barrier", "definition": "The energy of saddle 1 less that of the path's end. It's the largest such rise on the way back from the path's end. In RPBE, another of the path's saddles or minima gives a larger value, which is the one given.", "eV": {"r²SCAN+rVV10": 1.35, "HSE06-D3(BJ)": 1.46, "rev-vdW-DF2": 1.4, "RPBE": 1.59}, "agreement": "The slab's 3 methods with dispersion span 0.11 eV, or 8% of r²SCAN+rVV10's value.", "zero_point_term_to_add_eV": {"r²SCAN+rVV10": 0.01}}, {"quantity": "largest rise", "definition": "Each method's own largest rise from one state to a later one, between the reactants and the products, among the states that it calculated. In r²SCAN+rVV10 it's from intermediate 2 to saddle 2.", "eV": {"r²SCAN+rVV10": 0.94, "HSE06-D3(BJ)": 0.98, "rev-vdW-DF2": 0.89, "RPBE": 1.56}, "agreement": "The slab's 3 methods with dispersion span 0.09 eV, or 10% of r²SCAN+rVV10's value.", "zero_point_term_to_add_eV": {"r²SCAN+rVV10": -0.14}}, {"quantity": "adsorption energy", "definition": "The energy of intermediate 2 less that of the reactants apart. It's negative where the gas binds, before it reacts. In that state a ligand has slipped on its centre (Mg155–C157, Mg155–C160, Mg155–C161, Mg155–C162, Mg155–C176, Mg155–C177 and Mg155–C178 parted). Only places near the reacting sites were searched.", "eV": {"r²SCAN+rVV10": -1.73, "HSE06-D3(BJ)": -2.01, "rev-vdW-DF2": -1.65, "RPBE": 0.6}, "agreement": "The slab's 3 methods with dispersion agree on the sign, and span 0.36 eV, or 21% of r²SCAN+rVV10's value. RPBE, without dispersion, has the opposite sign to r²SCAN+rVV10."}, {"quantity": "reaction energy", "definition": "The energy of the products apart less that of the reactants apart. It's negative where the step releases energy. The surface after was relaxed from this path's end, and may not be in its lowest form.", "eV": {"r²SCAN+rVV10": -1.31, "HSE06-D3(BJ)": -1.52, "rev-vdW-DF2": -1.32, "RPBE": -0.68}, "agreement": "The slab's 3 methods with dispersion agree on the sign, and span 0.21 eV, or 16% of r²SCAN+rVV10's value. RPBE, without dispersion, has the same sign as r²SCAN+rVV10."}, {"quantity": "reaction energy to the lowest product found", "definition": "The same equation's energy, to the lowest product of a separate search over sites and conformers, which a learned potential proposed and DFT relaxed. No path to that product was calculated. This case's series take this value. Its route or site, before it relaxed: at an OH bonded to two Al, with that group's own hydrogen, from a start that also touches an OH bonded to two Al. In it O114 is bonded to H135, Al110 and Al100; O128 is bonded to Al109, Al100 and Mg155; Mg155 is bonded to O128, O124, O116, C161, C162, C160, C156 and C157. It's the lower of the two in r²SCAN+rVV10, but in RPBE the product of the plain reaction energy lies lower.", "eV": {"r²SCAN+rVV10": -1.44, "HSE06-D3(BJ)": -1.64, "rev-vdW-DF2": -1.37, "RPBE": -0.52}, "agreement": "The slab's 3 methods with dispersion agree on the sign, and span 0.27 eV, or 19% of r²SCAN+rVV10's value. RPBE, without dispersion, has the same sign as r²SCAN+rVV10."}, {"quantity": "reaction energy before anything leaves", "definition": "The energy of the path's end less that of the reactants apart.", "eV": {"r²SCAN+rVV10": -1.97, "HSE06-D3(BJ)": -2.23, "rev-vdW-DF2": -1.91, "RPBE": -0.03}, "agreement": "The slab's 3 methods with dispersion agree on the sign, and span 0.32 eV, or 16% of r²SCAN+rVV10's value."}, {"quantity": "desorption energy of what leaves", "definition": "The energy of the products apart less that of the path's end. It includes the surface's relaxation afterwards, and no barrier to it was searched for.", "eV": {"r²SCAN+rVV10": 0.66, "HSE06-D3(BJ)": 0.71, "rev-vdW-DF2": 0.59, "RPBE": -0.65}, "agreement": "The slab's 3 methods with dispersion agree on the sign, and span 0.12 eV, or 18% of r²SCAN+rVV10's value. RPBE, without dispersion, has the opposite sign to r²SCAN+rVV10."}], "rate_constants": {"about": "log₁₀ of rates in s⁻¹ over one saddle at one site, by harmonic transition-state theory. Each takes its method's energies, and r²SCAN+rVV10's quantum vibrations of the atoms that the zero-point terms cover, with those under 50 cm⁻¹ raised to that. The spread is that of the methods with dispersion. It isn't the whole error, since tunnelling, other paths, anharmonic motion and the other atoms' entropy are left out. None is given where a barrier is too low for the theory, or from a molecule that the method binds by under 3kT. They haven't been checked against measurements, and aren't rates of growth or etching.", "tables": [{"of": "From intermediate 2 over saddle 2. The molecule can desorb instead, so this doesn't rank gases by how readily they react. In RPBE another saddle or minimum gives a larger rise, so there the step is probably slower.", "rates": [{"celsius": 100, "log10_per_second": {"r²SCAN+rVV10": 2.0, "HSE06-D3(BJ)": 1.5, "rev-vdW-DF2": 2.8, "RPBE": null}, "spread_in_decades": 1.3}, {"celsius": 200, "log10_per_second": {"r²SCAN+rVV10": 4.4, "HSE06-D3(BJ)": 3.9, "rev-vdW-DF2": 5.0, "RPBE": null}, "spread_in_decades": 1.1}, {"celsius": 300, "log10_per_second": {"r²SCAN+rVV10": 5.9, "HSE06-D3(BJ)": 5.5, "rev-vdW-DF2": 6.4, "RPBE": null}, "spread_in_decades": 0.9}, {"celsius": 400, "log10_per_second": {"r²SCAN+rVV10": 7.0, "HSE06-D3(BJ)": 6.7, "rev-vdW-DF2": 7.4, "RPBE": null}, "spread_in_decades": 0.7}]}]}, "notes": ["Where two minima follow each other on the path, the saddle between them wasn't located. They can differ in conformation or in bonding.", "HSE06-D3(BJ)'s exact exchange is on VASP's coarser grid (PRECFOCK = Fast). "], "states": {"about": "All of these are r²SCAN+rVV10's, unless a key names another method. An atom's number is its place in the cell, and a bonded neighbour is any atom within about 1.3 times the sum of the covalent radii, which at a saddle can be a mere contact. Energies count from the surface before the step, with any arriving gas far away. An imaginary wavenumber is from DFT's curvature along a direction that the optimiser's model gave, so its size is roughly a lower limit. Stiff vibrations are the harmonic ones above 1300 cm⁻¹, of the atoms around the reacting bonds alone. A slab's gap and edges are those of the whole thin slab at its k-points, surface states and underside included, so they aren't the material's own. Where a molecule has no bound empty level, its LUMO is a state of its box. The dipole is the whole cell's, and is positive where its positive end is on top. Bader's charges are from VASP's smooth valence density, in basins that critic2 found, and in tests lay up to 0.23 e from those of our DFT code (about 6% of Si's, and 10% of H's). Bader's charges are left out where their basins were doubtful, and on a slab with covalent bonds between like atoms, where their signs can mislead. Hirshfeld's are on another scale, and are usually several times smaller. ", "in_order": [{"state": "the surface before the step", "is": "a minimum", "lengths_Å": {"O114–H135": 0.96}, "stiff_vibrations_per_cm": [3584, 3805], "bonded_neighbours_Å": {"O114": "H135 0.96, Al110 1.83, Al100 1.94", "O128": "H151 0.97, Al109 1.82, Al100 1.92", "H135": "O114 0.96"}, "bader_charges_e": {"O114": -1.45, "O128": -1.52, "H135": 0.61}, "hirshfeld_charges_e": {"O114": -0.26, "O128": -0.3, "H135": 0.15}, "gap_eV": {"r²SCAN+rVV10": 4.96, "HSE06-D3(BJ)": 5.6}, "band_edges_from_the_vacuum_eV": {"r²SCAN+rVV10": {"highest_filled": -5.57, "lowest_empty": -0.6}, "HSE06-D3(BJ)": {"highest_filled": -6.36, "lowest_empty": -0.76}}, "dipole_e_Å": 0.85}, {"state": "the arriving gas", "is": "a molecule of MgC₁₄H₁₈", "lengths_Å": {"Mg155–C156": 2.32, "Mg155–C157": 2.33, "Mg155–C160": 2.31, "Mg155–C161": 2.31, "Mg155–C162": 2.31}, "bonded_neighbours_Å": {"Mg155": "10 C at 2.31 to 2.33", "C156": "H163 1.08, C162 1.42, C157 1.42, Mg155 2.32", "C157": "C156 1.42, C160 1.42, C158 1.50, Mg155 2.33", "C160": "H169 1.08, C161 1.42, C157 1.42, Mg155 2.31", "C161": "H170 1.08, C162 1.42, C160 1.42, Mg155 2.31", "C162": "H171 1.08, C161 1.42, C156 1.42, Mg155 2.31"}, "hirshfeld_charges_e": {"Mg155": 0.46, "C156": -0.1, "C157": -0.04, "C160": -0.1, "C161": -0.1, "C162": -0.1}, "homo_lumo_gap_eV": {"r²SCAN+rVV10": 4.95, "HSE06-D3(BJ)": 5.12}}, {"state": "the adsorbed complex", "is": "a minimum off the path, the lowest that was found with the gas whole, which may lie at another site", "energy_eV": -0.99, "lengths_Å": {"Mg155–C156": 2.32, "Mg155–C157": 2.33, "Mg155–C160": 2.32, "Mg155–C161": 2.31, "Mg155–C162": 2.31, "H169–O130": 2.16, "H179–O132": 2.24}, "bonded_neighbours_Å": {"O130": "H153 0.97, Al111 1.82, Al102 1.92", "O132": "H148 0.97, Al106 1.82, Al104 1.92", "Mg155": "10 C at 2.30 to 2.35", "C156": "H163 1.08, C162 1.42, C157 1.42, Mg155 2.32", "C157": "C156 1.42, C160 1.42, C158 1.50, Mg155 2.33", "C160": "H169 1.09, C161 1.42, C157 1.42, Mg155 2.32", "C161": "H170 1.08, C162 1.42, C160 1.42, Mg155 2.31", "C162": "H171 1.08, C161 1.42, C156 1.42, Mg155 2.31", "H169": "C160 1.09", "H179": "C172 1.09"}, "hirshfeld_charges_e": {"O130": -0.28, "O132": -0.28, "Mg155": 0.46, "C156": -0.1, "C157": -0.04, "C160": -0.1, "C161": -0.1, "C162": -0.1, "H169": 0.03, "H179": 0.04}, "gap_eV": {"r²SCAN+rVV10": 4.42, "HSE06-D3(BJ)": 4.76}, "dipole_e_Å": 0.78}, {"state": "the path's start", "is": "a minimum", "energy_eV": -0.85, "lengths_Å": {"H135–C156": 2.97, "Mg155–O114": 3.94, "O114–H135": 0.97, "Mg155–O128": 4.51, "Mg155–C156": 2.3, "Mg155–C157": 2.37, "Mg155–C160": 2.37, "Mg155–C161": 2.32, "Mg155–C162": 2.28}}, {"state": "saddle 1", "is": "a saddle", "energy_eV": -0.62, "lengths_Å": {"H135–C156": 2.92, "Mg155–O114": 2.81, "O114–H135": 0.97, "Mg155–O128": 3.82, "Mg155–C156": 2.26, "Mg155–C157": 2.78, "Mg155–C160": 3.0, "Mg155–C161": 2.68, "Mg155–C162": 2.22}, "angles_deg": {"O114–H135–C156": 113, "Mg155–C156–H135": 70, "H135–O114–Mg155": 93, "C156–Mg155–O114": 84, "C157–Mg155–O114": 114, "C160–Mg155–O114": 130, "C161–Mg155–O114": 113, "C162–Mg155–O114": 83}, "bonded_neighbours_Å": {"O114": "H135 0.97, Al110 1.85, Al100 2.02", "O128": "H151 0.97, Al109 1.80, Al100 1.87", "H135": "O114 0.97", "Mg155": "8 C at 2.22 to 2.68", "C156": "H163 1.08, C157 1.42, C162 1.45, Mg155 2.26", "C157": "C160 1.41, C156 1.42, C158 1.50", "C160": "H169 1.08, C161 1.41, C157 1.41", "C161": "H170 1.08, C160 1.41, C162 1.41, Mg155 2.68", "C162": "H171 1.09, C161 1.41, C156 1.45, Mg155 2.22"}, "hirshfeld_charges_e": {"O114": -0.26, "O128": -0.28, "H135": 0.11, "Mg155": 0.5, "C156": -0.12, "C157": -0.03, "C160": -0.09, "C161": -0.09, "C162": -0.12}, "gap_eV": {"r²SCAN+rVV10": 3.91, "HSE06-D3(BJ)": 4.31}, "dipole_e_Å": 0.25}, {"state": "intermediate 1", "is": "a minimum", "energy_eV": -0.8, "lengths_Å": {"H135–C156": 2.89, "Mg155–O114": 2.12, "O114–H135": 0.98, "Mg155–O128": 3.43, "Mg155–C156": 2.34, "Mg155–C157": 3.28, "Mg155–C160": 3.69, "Mg155–C161": 3.21, "Mg155–C162": 2.29}}, {"state": "intermediate 2", "is": "a minimum", "energy_eV": -1.73, "lengths_Å": {"H135–C156": 3.33, "Mg155–O114": 2.03, "O114–H135": 0.98, "Mg155–O128": 2.13, "Mg155–C156": 2.56, "Mg155–C157": 3.74, "Mg155–C160": 4.46, "Mg155–C161": 4.03, "Mg155–C162": 2.85}, "bonded_neighbours_Å": {"O114": "H135 0.98, Al110 1.85, Al100 1.99, Mg155 2.03", "O128": "H151 0.98, Al109 1.87, Al100 1.97, Mg155 2.13", "H135": "O114 0.98", "Mg155": "O114 2.03, O121 2.07, O128 2.13, C172 2.29, C156 2.56", "C156": "H163 1.09, C162 1.42, C157 1.42, Mg155 2.56", "C157": "C160 1.41, C156 1.42, C158 1.50", "C160": "H169 1.09, C157 1.41, C161 1.42", "C161": "H170 1.09, C162 1.40, C160 1.42", "C162": "H171 1.09, C161 1.40, C156 1.42"}, "bader_charges_e": {"O114": -1.54, "O128": -1.55, "H135": 0.69, "Mg155": 1.67, "C156": -0.22, "C157": -0.06, "C160": -0.15, "C161": -0.09, "C162": -0.13}, "hirshfeld_charges_e": {"O114": -0.25, "O128": -0.25, "H135": 0.13, "Mg155": 0.49, "C156": -0.12, "C157": -0.03, "C160": -0.1, "C161": -0.1, "C162": -0.09}, "gap_eV": {"r²SCAN+rVV10": 3.46, "HSE06-D3(BJ)": 3.88}, "dipole_e_Å": -0.2, "other_bonds_since_the_reactants": "O121–Mg155 formed, and Mg155–C176, Mg155–C177 and Mg155–C178 parted"}, {"state": "saddle 2", "is": "a saddle", "energy_eV": -0.79, "lengths_Å": {"H135–C156": 1.49, "Mg155–O114": 2.01, "O114–H135": 1.24, "Mg155–O128": 1.97, "Mg155–C156": 2.72, "Mg155–C157": 3.9, "Mg155–C160": 4.98, "Mg155–C161": 4.87, "Mg155–C162": 3.66}, "angles_deg": {"O114–H135–C156": 161, "Mg155–C156–H135": 51, "H135–O114–Mg155": 78, "C156–Mg155–O114": 68, "C157–Mg155–O114": 72, "C160–Mg155–O114": 65, "C161–Mg155–O114": 61, "C162–Mg155–O114": 62}, "imaginary_wavenumber_per_cm": 1244, "bonded_neighbours_Å": {"O114": "H135 1.24, Al110 1.82, Al100 1.99, Mg155 2.01", "O128": "H151 0.98, Al109 1.84, Al100 2.01, Mg155 1.97", "H135": "O114 1.24, Mg155 2.13", "Mg155": "O128 1.97, O114 2.01, O121 2.11, H135 2.13, C172 2.33, C173 2.36", "C156": "H163 1.10, C162 1.46, C157 1.47", "C157": "C160 1.37, C156 1.47, C158 1.50", "C160": "H169 1.08, C157 1.37, C161 1.44", "C161": "H170 1.09, C162 1.37, C160 1.44", "C162": "H171 1.08, C161 1.37, C156 1.46"}, "hirshfeld_charges_e": {"O114": -0.31, "O128": -0.26, "H135": 0.08, "Mg155": 0.49, "C156": -0.11, "C157": -0.01, "C160": -0.08, "C161": -0.08, "C162": -0.06}, "gap_eV": {"r²SCAN+rVV10": 3.83, "HSE06-D3(BJ)": 4.31}, "dipole_e_Å": 0.06, "other_bonds_since_the_reactants": "O121–Mg155 formed, and Mg155–C176, Mg155–C177 and Mg155–C178 parted"}, {"state": "the path's end", "is": "a minimum", "energy_eV": -1.97, "lengths_Å": {"H135–C156": 1.1, "Mg155–O114": 1.93, "O114–H135": 3.26, "Mg155–O128": 2.04, "Mg155–C156": 4.31, "Mg155–C157": 5.37, "Mg155–C160": 6.34, "Mg155–C161": 6.18, "Mg155–C162": 5.06}, "bonded_neighbours_Å": {"O114": "Al110 1.76, Al100 1.86, Mg155 1.93", "O128": "H151 0.98, Al109 1.82, Al100 2.03, Mg155 2.04", "H135": "C156 1.10", "Mg155": "O114 1.93, O128 2.04, O121 2.09, C172 2.37, C173 2.40, C178 2.41, C176 2.43, C177 2.46", "C156": "H163 1.10, H135 1.10, C162 1.50, C157 1.50", "C157": "C160 1.35, C158 1.49, C156 1.50", "C160": "H169 1.08, C157 1.35, C161 1.46", "C161": "H170 1.08, C162 1.35, C160 1.46", "C162": "H171 1.08, C161 1.35, C156 1.50"}, "hirshfeld_charges_e": {"O114": -0.42, "O128": -0.26, "H135": 0.06, "Mg155": 0.46, "C156": -0.06, "C157": 0.01, "C160": -0.05, "C161": -0.04, "C162": -0.05}, "gap_eV": {"r²SCAN+rVV10": 3.41, "HSE06-D3(BJ)": 4.23}, "dipole_e_Å": 0.42, "other_bonds_since_the_reactants": "O121–Mg155 formed"}, {"state": "the surface after the step", "is": "a minimum", "lengths_Å": {"Mg155–O114": 1.91, "Mg155–O128": 2.09}, "stiff_vibrations_per_cm": [3064, 3483], "bonded_neighbours_Å": {"O114": "Al110 1.76, Al100 1.84, Mg155 1.91", "O128": "H151 0.98, Al109 1.83, Al100 2.06, Mg155 2.09", "Mg155": "O114 1.91, O121 2.06, O128 2.09, C178 2.35, C177 2.36, C172 2.36, C176 2.37, C173 2.39"}, "bader_charges_e": {"O114": -1.62, "O128": -1.54, "Mg155": 1.67}, "hirshfeld_charges_e": {"O114": -0.41, "O128": -0.26, "Mg155": 0.44}, "gap_eV": {"r²SCAN+rVV10": 4.0, "HSE06-D3(BJ)": 4.39}, "band_edges_from_the_vacuum_eV": {"r²SCAN+rVV10": {"highest_filled": -5.18, "lowest_empty": -1.18}, "HSE06-D3(BJ)": {"highest_filled": -5.6, "lowest_empty": -1.21}}, "dipole_e_Å": 0.24, "other_bonds_since_the_reactants": "O121–Mg155 formed"}, {"state": "the leaving gas", "is": "a molecule of C₇H₁₀", "lengths_Å": {"H135–C156": 1.1}, "bonded_neighbours_Å": {"H135": "C156 1.10", "C156": "H135 1.10, H163 1.10, C162 1.50, C157 1.50", "C157": "C160 1.35, C158 1.49, C156 1.50", "C160": "H169 1.08, C157 1.35, C161 1.46", "C161": "H170 1.08, C162 1.35, C160 1.46", "C162": "H171 1.08, C161 1.35, C156 1.50"}, "hirshfeld_charges_e": {"H135": 0.05, "C156": -0.07, "C157": 0.0, "C160": -0.07, "C161": -0.06, "C162": -0.06}, "homo_lumo_gap_eV": {"r²SCAN+rVV10": 3.96, "HSE06-D3(BJ)": 4.78}}]}, "structures": {"about": "Positions in Å of the reacting groups and the atoms that hold them, with the vacuum along +z. The slab is periodic in its plane, so two bonded atoms may be printed a cell apart. The minima and saddles are r²SCAN+rVV10's.", "the path's start": "Al100 1.79 5.20 11.41; Al109 3.57 3.14 11.72; Al110 2.73 7.79 11.71; O114 1.62 6.69 12.63; O121 0.61 4.27 12.61; O128 3.17 4.66 12.59; H135 0.82 7.22 12.70; H151 3.90 5.30 12.66; Mg155 1.71 6.26 16.55; C156 -0.04 7.36 15.54; C157 -0.45 7.17 16.89; C158 -1.67 6.42 17.34; C159 -2.96 7.15 16.96; C160 0.45 7.89 17.71; C161 1.40 8.54 16.88; C162 1.10 8.21 15.53; H163 -0.52 6.90 14.68; H164 -1.63 6.28 18.42; H165 -1.69 5.42 16.89; H166 -3.85 6.60 17.30; H167 -2.99 8.15 17.40; H168 -3.04 7.27 15.88; H169 0.40 7.95 18.79; H170 2.22 9.17 17.21; H171 1.67 8.52 14.66; C172 2.46 4.58 17.94; C173 1.72 3.95 16.91; C174 0.46 3.15 17.09; C175 -0.38 3.04 15.82; C176 2.40 4.20 15.68; C177 3.56 4.98 15.97; C178 3.60 5.21 17.36; H179 2.20 4.57 18.99; H180 0.71 2.14 17.43; H181 -0.14 3.60 17.89; H182 0.15 2.52 15.02; H183 -0.66 4.03 15.44; H184 -1.31 2.48 16.01; H185 2.13 3.86 14.70; H186 4.27 5.33 15.23; H187 4.36 5.76 17.90", "saddle 1": "Al100 1.80 5.20 11.41; Al109 3.57 3.13 11.71; Al110 2.73 7.79 11.73; O114 1.63 6.71 12.75; O121 0.62 4.26 12.58; O128 3.18 4.67 12.56; H135 0.84 7.26 12.75; H151 3.91 5.30 12.62; Mg155 1.70 6.54 15.55; C156 -0.22 7.74 15.44; C157 -0.59 7.53 16.79; C158 -1.80 6.78 17.24; C159 -3.09 7.57 16.98; C160 0.32 8.24 17.59; C161 1.25 8.89 16.77; C162 0.93 8.62 15.42; H163 -0.78 7.36 14.59; H164 -1.72 6.57 18.31; H165 -1.87 5.81 16.74; H166 -3.97 7.02 17.33; H167 -3.07 8.54 17.49; H168 -3.22 7.76 15.91; H169 0.31 8.25 18.68; H170 2.09 9.50 17.10; H171 1.47 8.99 14.55; C172 2.34 5.39 17.49; C173 1.67 4.46 16.66; C174 0.41 3.72 17.00; C175 -0.49 3.44 15.80; C176 2.43 4.34 15.46; C177 3.57 5.19 15.57; C178 3.52 5.83 16.83; H179 1.99 5.72 18.46; H180 0.67 2.77 17.48; H181 -0.14 4.29 17.75; H182 0.02 2.80 15.06; H183 -0.78 4.37 15.30; H184 -1.40 2.92 16.11; H185 2.22 3.70 14.62; H186 4.34 5.31 14.82; H187 4.23 6.54 17.22", "saddle 2": "Al100 1.81 5.25 11.31; Al109 3.60 3.11 11.66; Al110 2.66 7.80 11.77; O114 1.62 6.65 12.71; O121 0.73 4.31 12.69; O128 3.25 4.67 12.58; H135 0.93 6.98 13.69; H151 4.05 5.24 12.56; Mg155 2.06 5.22 14.05; C156 0.44 7.14 15.09; C157 -1.00 7.24 15.37; C158 -1.92 6.08 15.55; C159 -3.36 6.45 15.87; C160 -1.29 8.57 15.61; C161 -0.06 9.33 15.57; C162 0.98 8.47 15.35; H163 0.92 6.31 15.63; H164 -1.54 5.45 16.37; H165 -1.88 5.45 14.65; H166 -4.00 5.56 15.94; H167 -3.43 6.99 16.82; H168 -3.80 7.12 15.11; H169 -2.26 8.98 15.83; H170 0.01 10.40 15.72; H171 2.03 8.74 15.24; C172 3.21 5.36 16.07; C173 2.51 4.10 16.08; C174 1.20 3.82 16.78; C175 0.25 2.92 15.98; C176 3.45 3.12 15.67; C177 4.69 3.74 15.45; C178 4.55 5.12 15.68; H179 2.84 6.28 16.50; H180 1.41 3.34 17.74; H181 0.70 4.76 17.02; H182 0.73 1.98 15.71; H183 -0.07 3.41 15.06; H184 -0.65 2.69 16.56; H185 3.27 2.05 15.66; H186 5.63 3.23 15.23; H187 5.33 5.87 15.60", "the path's end": "Al100 1.80 5.28 11.32; Al109 3.59 3.13 11.68; Al110 2.61 7.76 11.80; O114 1.57 6.60 12.61; O121 0.69 4.26 12.67; O128 3.23 4.65 12.61; H135 -0.22 7.53 15.16; H151 3.99 5.27 12.60; Mg155 1.91 5.31 14.01; C156 -0.61 8.24 15.91; C157 -2.10 8.37 15.83; C158 -3.02 7.21 15.98; C159 -4.50 7.54 15.87; C160 -2.39 9.68 15.61; C161 -1.16 10.45 15.54; C162 -0.10 9.63 15.71; H163 -0.30 7.84 16.88; H164 -2.82 6.73 16.95; H165 -2.73 6.44 15.25; H166 -5.11 6.64 16.00; H167 -4.80 8.26 16.64; H168 -4.75 7.96 14.89; H169 -3.39 10.10 15.52; H170 -1.12 11.52 15.36; H171 0.95 9.90 15.72; C172 2.06 5.98 16.28; C173 1.26 4.81 16.27; C174 -0.15 4.67 16.76; C175 -1.11 4.08 15.73; C176 2.10 3.74 15.86; C177 3.40 4.24 15.65; C178 3.38 5.63 15.89; H179 1.74 6.97 16.58; H180 -0.16 4.05 17.66; H181 -0.53 5.65 17.07; H182 -0.75 3.10 15.39; H183 -1.19 4.73 14.85; H184 -2.12 3.94 16.14; H185 1.79 2.70 15.78; H186 4.26 3.66 15.33; H187 4.23 6.30 15.82"}, "run_times": ["search for the step's paths with the learned potential PET-MAD and D3(BJ) (187 atoms): 9,684 s on 16 vCPUs (AMD EPYC).", "first guesses at the step's saddles with the learned potential PET-MAD and D3(BJ) (187 atoms): 866 s on 16 vCPUs (AMD EPYC).", "searches for saddles and their ends with a learned potential, and not DFT, 3 runs (187 atoms): 43 to 609 s each on one shared H100.", "turning groups about their bonds, with no energies: 5 s on 4 vCPUs (AMD EPYC).", "relaxations with a learned potential, and not DFT, 2 runs (170 to 187 atoms): 52 to 55 s each on one shared H100.", "checks of the proposed structures with the learned potential PET-MAD and D3(BJ), 2 runs (187 atoms): 119 to 2,200 s each on 8 vCPUs (AMD EPYC).", "r²SCAN+rVV10 relaxation in VASP, with the learned potential PET-MAD choosing the steps, 11 runs (154 to 187 atoms): 403 to 1,487 s each on 32 vCPUs (AMD EPYC, Intel Xeon).", "r²SCAN+rVV10 single point in VASP, after a rough start in RPBE, 17 runs (154 to 187 atoms): 297 to 698 s each on 32 vCPUs (AMD EPYC, Intel Xeon).", "r²SCAN+rVV10 relaxation of a molecule in VASP, with the learned potential PET-MAD choosing the steps, 5 runs (17 to 33 atoms): 319 to 2,518 s each on 8 vCPUs (AMD EPYC, Intel Xeon).", "r²SCAN+rVV10 single point of a molecule in VASP, after a rough start in RPBE, 3 runs (17 to 33 atoms): 307 to 469 s each on 8 vCPUs (AMD EPYC).", "r²SCAN+rVV10 search for saddles and their ends in VASP, with the learned potential PET-MAD choosing the steps (187 atoms): 21,217 s on 32 vCPUs (Intel Xeon).", "search for the lowest product with the learned potential PET-MAD and D3(BJ) (187 atoms): 539 s on 16 vCPUs (Intel Xeon).", "relaxations with the learned potential PET-MAD and D3(BJ) (170 atoms): 259 s on 16 vCPUs (AMD EPYC).", "rev-vdW-DF2 single point in VASP, after a rough start in RPBE, 8 runs (154 to 187 atoms): 317 to 872 s each on 16 vCPUs (AMD EPYC, Intel Xeon).", "RPBE single point in VASP, after a rough start in RPBE, 8 runs (154 to 187 atoms): 256 to 766 s each on 16 vCPUs (AMD EPYC, Intel Xeon).", "HSE06-D3(BJ) single point in VASP, after a rough start in RPBE, 8 runs (154 to 187 atoms): 426 to 1,824 s each on 32 vCPUs (AMD EPYC, Intel Xeon).", "rev-vdW-DF2 single point of a molecule in VASP, after a rough start in RPBE, 2 runs (17 to 33 atoms): 148 to 259 s each on 8 vCPUs (AMD EPYC, Intel Xeon).", "RPBE single point of a molecule in VASP, after a rough start in RPBE, 2 runs (17 to 33 atoms): 127 to 138 s each on 8 vCPUs (AMD EPYC, Intel Xeon).", "HSE06-D3(BJ) single point of a molecule in VASP, after a rough start in RPBE, 2 runs (17 to 33 atoms): 64 to 173 s each on 8 vCPUs (AMD EPYC, Intel Xeon).", "r²SCAN+rVV10 force constants by finite differences in VASP, 7 runs (154 to 187 atoms): 3,928 to 18,336 s each on 32 vCPUs (AMD EPYC, Intel Xeon).", "r²SCAN+rVV10 force constants by finite differences in VASP, 2 runs (17 to 33 atoms): 4,030 to 10,020 s each on 8 vCPUs (AMD EPYC)."]}